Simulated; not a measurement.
{"formula": "Cu2Al2TeSe3", "space_group": "C2", "property": "point defect", "of": {"defect": "F on Te's site"}, "method": {"name": "HSE06 supercell at one k-point, with the atoms held where r²SCAN left them after a search in PBEsol, and corrected for its size", "program": "VASP 6.6.1, with our DFT code for the band gap and the permittivities, and pydefect 0.10.1 for the correction", "known_error": "Twenty donors' levels were 0.13 eV from measured ones on average, but the eight deeper than 0.1 eV were 0.3 off and the worst 1.2."}, "notes": ["Charges from +1 to −1 were calculated, in a supercell of 48 atoms whose images lie 10.7 Å apart. There, at one mean-value k-point, away from Γ, VASP relaxed eleven defect structures with PBEsol, and then, with r²SCAN, the best at each charge that the defect held. A relaxation stops, often at its first step in the second functional, once it is predicted to gain under 4 meV more in the first or 8 meV in the second, and that gain is counted. One that runs out of steps may have up to 50 meV left. The size correction (after Kumagai and Oba) uses a static permittivity of 9.1 to 9.6 by axis.", "Only the nearest neighbours are listed, so longer bonds may be left out.", "The remaining notes are on the crystal's structure and ground state.", "r²SCAN puts Cu's and Ag's filled d levels too high, so such a compound's gap is typically 0.6 to 1.1 eV too narrow, and can close."], "values": {"host_band_gap_eV": 2.09, "stable_charges": [1, -1], "transition_levels": [{"charges": "+1/-1", "above_valence_band_eV": 1.52, "below_conduction_band_eV": 0.57}]}, "structure": {"cell": {"a": 12.59, "b": 5.707, "c": 5.71, "beta": 116.33}, "sites": [["Cu", "4c", 0.1308, 0, 0.8678], ["Al", "4c", 0.1294, 0.5241, 0.3908], ["Te", "2a", 0, 0.2559, 0], ["Se", "2b", 0, 0.7636, 0.5], ["Se", "4c", 0.25, 0.2647, 0.746]], "relaxed_in": "r²SCAN", "starting_structure": "a calculated one from the Open Quantum Materials Database"}, "ground_state": {"method": "r²SCAN", "program": "our DFT code", "energy_above_hull_meV_per_atom": 16, "magnetic_order": "none"}, "notes_on_the_results": {"notes": ["VASP then ran HSE06 on four of the defect's structures and on the perfect cell, with the atoms held. Those are the states that were stable in r²SCAN or might become so, and the hybrid hasn't tested any other charge. The valence-band top is the perfect cell's highest level, moved by r²SCAN's step from its k-point to the true top, and the gap of 2.1 eV is HSE06's by our DFT code. These values leave out spin–orbit coupling, which narrows the ground state's gap by 0.04 eV.", "As the Fermi level rises through the gap, the defect's charge goes from +1 to −1. (+1/−1) lies 1.52 eV above the valence-band top and 0.57 eV below the conduction-band bottom. It takes more than one electron at once (negative U), and there the charge 0 lies 0.34 eV higher.", "Counting from the valence-band top, the study from r²SCAN's energies, in the same gap, has (+1/−1) at 1.54 eV.", "At a charge of +1, it has 2 Al at 1.88 Å, where Te had 2 Cu at 2.55 Å and 2 Al at 2.60 Å (of which 2 Cu are now 3.83 to 3.88 Å away), and lies 1.1 Å off the site. At a charge of −1, it has 2 Al at 1.69 to 2.63 Å, where Te had 2 Cu at 2.55 Å and 2 Al at 2.60 Å (of which 2 Cu are now 3.06 to 3.30 Å away), and lies 1.0 Å off the site, and one Cu atom has moved 1.3 Å off its site."]}, "run_times": {"this_property": ["Our DFT code, r²SCAN single point (8 atoms, 48 k-points): 7 s on 4 vCPUs (Intel Xeon 6975P-C).", "Our DFT code, HSE06 single point with band energies (8 atoms, 75 k-points, bands at 2 k-points): 97 s on 16 vCPUs (AMD EPYC).", "Our DFT code, r²SCAN single point with band energies (8 atoms, 5×5×5 k-mesh, bands at 4 k-points): 20 s on 4 vCPUs (AMD EPYC).", "Our DFT code, r²SCAN DFPT Γ-point phonons, permittivity and Born charges with their ground state (8 atoms, 128 k-points, further k-points of its own for the field's response): 79 s on 16 vCPUs (AMD EPYC).", "pydefect, finite-size charge corrections, 15 runs: 2 to 3 s each on 4 vCPUs (AMD EPYC), summing to 35 s.", "Its runs, timed or not, include those on the perfect crystal, and the semilocal search for the defect's structures."]}}